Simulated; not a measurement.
{"formula": "C14H13NO4S", "space_group": "P2_1", "property": "spin–orbit splittings at the band edges", "method": {"name": "r²SCAN with spin–orbit coupling", "program": "dft", "known_error": "In our tests on 11 semiconductors with no atom heavier than tellurium, r²SCAN's split-off energies were typically 5% under the measured ones (in Carrier and Wei, arXiv:cond-mat/0403409), while its gaps are usually too narrow, and its spin splittings have had only one test against measurement (Sakano et al., arXiv:1205.3005)."}, "notes": ["The bands, and so the gap, were made self-consistent with spin–orbit coupling, with no atom moved.", "Coordinates of k are in the reciprocal axes of the conventional cell.", "The remaining notes are on the crystal's structure and ground state.", "In a crystal of molecules, the gap in r²SCAN+rVV10 was typically 35 to 45% narrower than by G₀W₀ in our tests."], "values": {"r²SCAN_gap_without_the_coupling_eV": 3.65, "r²SCAN_gap_with_the_coupling_eV": 3.65, "valence_top_at": "near k = (0.5, 0.5, −0.37)", "conduction_bottom_at": "near k = (0, 0.4, 0.17)", "valence_spin_splitting_meV": 0, "conduction_spin_splitting_meV": 0}, "structure": {"cell": {"a": 8.082, "b": 5.144, "c": 15.122, "beta": 100.46}, "sites": [["C", "2a", 0.0809, 0, 0.2679], ["C", "2a", 0.1406, 0.2547, 0.9785], ["C", "2a", 0.1647, 0.3382, 0.4499], ["C", "2a", 0.1644, 0.3372, 0.5417], ["C", "2a", 0.1739, 0.0429, 0.9274], ["C", "2a", 0.2411, 0.1425, 0.3105], ["C", "2a", 0.2282, 0.2868, 0.0659], ["C", "2a", 0.2496, 0.1444, 0.4117], ["C", "2a", 0.2482, 0.1419, 0.5959], ["C", "2a", 0.2922, 0.8583, 0.9643], ["C", "2a", 0.3342, 0.9497, 0.4658], ["C", "2a", 0.3329, 0.9489, 0.5577], ["C", "2a", 0.3506, 0.1046, 0.1006], ["C", "2a", 0.3824, 0.888, 0.0509], ["H", "2a", 0.0471, 0.3971, 0.9501], ["H", "2a", 0.0985, 0.4896, 0.4077], ["H", "2a", 0.0993, 0.4912, 0.5704], ["H", "2a", 0.1076, 0.0232, 0.8587], ["H", "2a", 0.1593, 0.5605, 0.7564], ["H", "2a", 0.2055, 0.4542, 0.1056], ["H", "2a", 0.2322, 0.343, 0.2863], ["H", "2a", 0.2486, 0.1399, 0.6676], ["H", "2a", 0.315, 0.6904, 0.9252], ["H", "2a", 0.403, 0.7993, 0.4376], ["H", "2a", 0.3849, 0.8227, 0.2799], ["H", "2a", 0.3983, 0.7953, 0.599], ["H", "2a", 0.4777, 0.7485, 0.0795], ["O", "2a", 0.0521, 0.6518, 0.7353], ["O", "2a", 0.0789, 0.7751, 0.2435], ["O", "2a", 0.3716, 0.5076, 0.7914], ["O", "2a", 0.4817, 0.4296, 0.2249], ["N", "2a", 0.3881, 0.0203, 0.2851], ["S", "2a", 0.4755, 0.1543, 0.2076]], "relaxed_in": "r²SCAN+rVV10", "starting_structure": "a measured one from the Crystallography Open Database"}, "ground_state": {"method": "r²SCAN+rVV10", "program": "dft", "energy_above_hull_meV_per_atom": 218, "magnetic_order": "none"}, "notes_on_the_results": {"notes": ["Without the coupling, neither edge is a threefold level that lies clear of the other bands, so no split-off energy is given.", "Spins at the valence edge: the band's two branches lie within 1 meV of each other. At the zone-boundary point k = (0.5, 0.5, −0.5) the level is fourfold, or nearly, so no one linear coefficient describes it.", "Spins at the conduction edge: the band's two branches lie within 1 meV of each other. The edge lies 0.145 Å⁻¹ from the zone-boundary point k = (0, 0.5, 0), where time reversal makes them meet, and 59 meV lower than the band there. That is more than the splitting, so the edge has been moved by something else, and no linear coefficient describes it.", "The remaining notes are on the crystal's structure and ground state.", "Its volume ends 7% smaller than in the measured structure from which it began. The calculation leaves out thermal and zero-point expansion."]}, "run_times": {"this_property": ["r²SCAN single point, 2 runs (66 atoms): 11 s (18 k-points) and 30 s (72 k-points) on 16 vCPUs (Intel Xeon).", "r²SCAN single point with band energies, 3 runs (66 atoms, 18 k-points): from 39 s (bands at 23 k-points) to 64 s (bands at 58 k-points) on 16 vCPUs (Intel Xeon), summing to 2.7 min.", "r²SCAN+SOC single point with band energies (66 atoms, 18 k-points, with a search for the band edges over many further k-points): 4.6 min on 16 vCPUs (Intel Xeon).", "Together these used 2.1 vCPU-hours."]}}